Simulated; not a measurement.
{"formula": "HfVO4", "space_group": "C2/m", "property": "lattice thermal conductivity", "of": {"temperature_K": 600}, "method": {"name": "the phonons' Boltzmann equation with three-phonon, four-phonon and isotope scattering but none by spins, and wave-like tunnelling between branches, on forces from r²SCAN+U", "program": "The DFT code, phono3py 4.13 and FourPhonon 1.3, with our own scripts for the force constants", "known_error": "In our test of r²SCAN near 300 K on 7 crystals with such strongly damped phonons, it was typically a factor of 1.4 from the measured value, and mostly too low. None of those was a metal or a magnet, or held hydrogen."}, "notes": ["The crystal is taken as perfectly ordered, and any mixing of its elements on one kind of site, as in a solid solution, would usually lower the conductivity, and greatly if their masses differ widely.", "The conductivity is a mean over directions, for the perfect lattice as it is at 0 K, whether or not that survives to this temperature.", "The force constants were fitted to the forces in 118 randomly displaced supercells, with Born charges found by perturbation theory with PBEsol+U, on the crystal as relaxed in that, with a U of 2.4 eV on V.", "The forces are those of the ferromagnetic state that was calculated, at 0 K. Heat that the spins carry is left out, and so is their scattering of phonons. That scattering would lower the lattice's part, above all where the spins are disordered. In our test at 300 K, MnF₂, MnO and MnTe, and NiO and Fe₂O₃ with a U, came out at 0.7 to 1.4 times their measured conductivities, but Cr₂O₃ at 3.4 times.", "The strongest bonds set the cubic forces' share, which says little of a loosely held atom.", "The carriers' medians are weighted by the heat that each mode carries, and that of the free path needn't be the product of the other two. These medians follow whichever modes still carry the heat, so more scattering can raise them.", "Branches are counted from the lowest at each wavevector.", "The phonons' mesh has 910 wavevectors, and a listed mode's share of the heat is that of all its equivalent wavevectors together. The modes nearest Γ also stand for the longer waves that the mesh misses, so their shares, and those of the lowest frequencies, depend on the mesh.", "Tunnelling between branches is in the conductivity, and is left out of the shares of the heat and of the medians.", "The grains' walls are taken to scatter every phonon. The values by axis within one grain have the bulk crystal's tunnelling.", "The heat capacity and the diffusivity too are the vibrations' alone.", "Wavevectors q are in the reciprocal axes of the conventional cell.", "The values leave out spin–orbit coupling.", "The remaining notes are on the crystal's structure and ground state.", "r²SCAN+U can choose the wrong magnetic order, or give one to a crystal that really has none.", "A U can give moments to a compound with one d electron that really has none, as it does the metal SrVO₃, and VO₂, whose ions really pair."], "caution": "Some of these results are doubtful; see the notes after them.", "structure": {"cell": {"a": 12.716, "b": 3.86, "c": 6.651, "beta": 107.37}, "sites": [["Hf", "4i", 0.105, 0, 0.2097], ["V", "4i", 0.1952, 0, 0.7931], ["O", "4i", 0.0605, 0, 0.8788], ["O", "4i", 0.1287, 0, 0.5346], ["O", "4i", 0.265, 0, 0.1409], ["O", "4i", 0.3465, 0, 0.7681]], "relaxed_in": "r²SCAN+U (U = 1 eV on V)", "starting_structure": "a calculated one from the Alexandria database"}, "values": {"conductivity_W_per_m_K": 3.7, "conductivity_by_axis_W_per_m_K": {"a": 3.4, "b": 4.8, "c": 3.1}, "principal_conductivities_W_per_m_K": [2.8, 3.5, 4.8], "isotopically_pure_conductivity_W_per_m_K": 3.7, "conductivity_in_100_nm_grains_W_per_m_K": 2.9, "conductivity_by_axis_within_one_100_nm_grain_W_per_m_K": {"a": 2.6, "b": 3.9, "c": 2.4}, "frequency_below_which_heat_is_carried_in_100_nm_grains_cm-1": {"50%": 69, "90%": 414}, "percent_of_heat_by_the_lowest_three_branches_in_100_nm_grains": 66, "lattice_thermal_diffusivity_mm2_per_s": 1.3, "isochoric_heat_capacity_MJ_per_m3_K": 2.93, "heat_carriers": {"median_free_path_nm": 21, "median_speed_km_per_s": 2.8, "median_lifetime_ps": 5.8, "percent_of_heat_capacity_that_carries_half_the_heat": 0.87}, "frequency_below_which_heat_is_carried_cm-1": {"50%": 57, "90%": 312}, "percent_of_heat_by_frequency_cm-1": {"0 to 100": 74, "100 to 200": 11, "200 to 300": 4, "300 to 400": 3, "400 to 500": 2, "500 to 600": 2, "over 600": 4}, "percent_of_heat_by_branch": {"1": 33, "2": 27, "3": 13, "4": 4, "5": 3, "6": 1, "7 to 36": 17}, "modes_that_carry_the_most_heat": [{"branch": 2, "at": "q = (0, 1/13, 0)", "equivalent_wavevectors": 2, "frequency_cm-1": 18, "speed_km_per_s": 2.8, "lifetime_ps": 90, "percent_of_heat": 2.6}, {"branch": 2, "at": "q = (1/5, 1/13, 0)", "equivalent_wavevectors": 4, "frequency_cm-1": 29, "speed_km_per_s": 3.5, "lifetime_ps": 26, "percent_of_heat": 1.8}, {"branch": 1, "at": "q = (1/5, 1/13, 0)", "equivalent_wavevectors": 4, "frequency_cm-1": 23, "speed_km_per_s": 2.9, "lifetime_ps": 36, "percent_of_heat": 1.7}, {"branch": 1, "at": "q = (0, 1/13, 0)", "equivalent_wavevectors": 2, "frequency_cm-1": 15, "speed_km_per_s": 2.4, "lifetime_ps": 82, "percent_of_heat": 1.7}, {"branch": 3, "at": "q = (1/5, 0, 0)", "equivalent_wavevectors": 2, "frequency_cm-1": 34, "speed_km_per_s": 6.2, "lifetime_ps": 16, "percent_of_heat": 1.6}, {"branch": 2, "at": "q = (0, 0, 1/7)", "equivalent_wavevectors": 2, "frequency_cm-1": 19, "speed_km_per_s": 2.5, "lifetime_ps": 66, "percent_of_heat": 1.5}, {"branch": 1, "at": "q = (1/5, 0, −1/7)", "equivalent_wavevectors": 2, "frequency_cm-1": 20, "speed_km_per_s": 2.6, "lifetime_ps": 61, "percent_of_heat": 1.5}, {"branch": 2, "at": "q = (1/5, 0, 0)", "equivalent_wavevectors": 2, "frequency_cm-1": 14, "speed_km_per_s": 3.0, "lifetime_ps": 62, "percent_of_heat": 1.5}], "heat_capacity_weighted_anharmonic_linewidth_percent_of_frequency": 5.2, "cubic_forces_at_classical_thermal_displacements_percent_of_harmonic": 20, "four_phonon_percent_of_heat_carrying_phonons_scattering": 14, "tunnelling_percent_of_conductivity": 14}, "ground_state": {"method": "r²SCAN+U", "program": "dft", "energy_above_hull_meV_per_atom": 48, "magnetic_order": "ferromagnetic", "kind_of_order_is_decided_in_this_method": false}, "notes_on_the_results": {"notes": ["The direction of the lowest principal value lies 22° from the normal to a and b.", "The conductivity would be 16% higher without four-phonon scattering, and 1% lower in the relaxation-time approximation.", "Our own correction for the longest sound waves, which phono3py's mesh samples poorly, gives 10% of the conductivity.", "Tunnelling isn't calculated again for the mean values without four-phonon scattering, with one isotope of each element and in grains, but is held at 0.53 W/(m K).", "By the fitted force constants, the lowest optical mode at Γ is 85 cm⁻¹, moving the atoms mostly along b, with 88% of its kinetic energy on Hf; and the lowest mode of the waves that double the cell, at the zone-boundary point q = (1, 0, 0), is 37 cm⁻¹, moving the atoms mostly along b, with 60% of its kinetic energy on Hf, 23% on O and 17% on V. Under 40 cm⁻¹ the fit can be off by tens of cm⁻¹, and can hide a weak instability.", "At 600 K its phonons are strongly damped. Heat then also shifts their frequencies, which is left out, and can change the value by a third or more.", "A separate calculation of its harmonic spectrum, by frozen waves, found no imaginary mode at its own wavevectors.", "The remaining notes are on the crystal's structure and ground state.", "The magnetic order is undecided, since the lowest states are too close to rank with confidence.", "The gap depends on the order: in r²SCAN+U and on the same k-points, another state, with opposed spins and no net moment, has a gap that is 0.19 eV wider."]}, "run_times": {"this_property": ["Drawing of randomly displaced supercells: 2 s on 4 vCPUs (Intel Xeon).", "r²SCAN+U single point, 122 runs (spin-polarised): from 19 s (36 atoms, 12 k-points) to 2.0 min (60 atoms, 32 k-points) on 16 vCPUs (AMD EPYC), summing to 83 min.", "PBEsol+U single point, 5 runs (12 atoms, spin-polarised): from 8 s (36 k-points, light settings) to 26 s (240 k-points) on 4 vCPUs (AMD EPYC), summing to 63 s.", "PBEsol+U search for the lowest filling of the orbitals, 2 runs (12 atoms, 16 k-points, spin-polarised, light settings): 6 to 16 s each on 4 vCPUs (AMD EPYC).", "PBEsol+U relaxation (12 atoms, 72 k-points, spin-polarised, 7 steps): 14 s on 16 vCPUs (AMD EPYC).", "PBEsol+U single point with band energies, 3 runs (12 atoms, 240 k-points, spin-polarised): from 12 s (bands at 45 k-points) to 17 s (bands at 140 k-points) on 16 vCPUs (AMD EPYC), summing to 41 s.", "PBEsol+U DFPT permittivity and Born charges with their ground state (12 atoms, 144 k-points, 576-point k-mesh for the field's response in a reduced basis, spin-polarised): 3.9 min on 16 vCPUs (AMD EPYC).", "phono3py and FourPhonon, phonon Boltzmann transport with three-phonon scattering and randomly sampled four-phonon processes, after a fit of force constants to given forces (12 atoms, 910 three-phonon q-points): 9.4 min on 16 vCPUs (AMD EPYC).", "Together these used 26 vCPU-hours."]}}